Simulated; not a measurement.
{"formula": "CsSrVS4", "space_group": "P2_1/m", "property": "band gap", "method": {"name": "HSE06, without phonons or spin–orbit coupling, but for the values that name the coupling", "program": "dft", "known_error": "We have no test on such crystals, and in our tests on other compounds of early transition metals HSE06 was usually wider than the measured gap, mostly an edge of absorption, by 0.4 to 1.0 eV."}, "notes": ["HSE06's band edges were sought on its k-mesh, at points where the ground state's bands lie at or near their edges, and where its own levels pointed to a narrower gap. So a place that symmetry doesn't fix is usually taken from those bands, and is only rough.", "Coordinates of k are in the reciprocal axes of the conventional cell."], "values": {"band_gap_eV": 2.43, "gap_type": "indirect", "valence_top_at": "near k = (0.4, 0, −0.59)", "conduction_bottom_at": "Γ", "least_direct_gap_eV": 2.55, "least_direct_gap_at": "near k = (0.2, 0, −0.12)", "band_gap_with_spin_orbit_eV": 2.43}, "structure": {"cell": {"a": 6.498, "b": 6.782, "c": 9.597, "beta": 109.87}, "sites": [["Cs", "2e", 0.1899, 0.25, 0.4213], ["Sr", "2e", 0.2764, 0.25, 0.966], ["V", "2e", 0.6842, 0.25, 0.8131], ["S", "2e", 0.8694, 0.25, 0.0455], ["S", "2e", 0.8922, 0.25, 0.6823], ["S", "4f", 0.5273, 0.4981, 0.2336]], "relaxed_in": "r²SCAN+rVV10", "starting_structure": "a calculated one from the Alexandria database"}, "ground_state": {"method": "r²SCAN+rVV10", "program": "dft", "energy_above_hull_meV_per_atom": 0, "band_gap_eV": 1.69, "magnetic_order": "none"}, "notes_on_the_results": {"notes": ["Spin–orbit coupling doesn't change the gap in r²SCAN on this structure, and so is taken not to change HSE06's."]}, "run_times": {"this_property": ["HSE06 single point with band energies (14 atoms, 24 k-points, bands at 6 k-points): 17 s on 16 vCPUs (AMD EPYC).", "r²SCAN single point, 2 runs (14 atoms): 12 s (24 k-points) and 24 s (96 k-points) on 4 vCPUs (AMD EPYC).", "r²SCAN single point with band energies, 3 runs (14 atoms, 24 k-points): from 9 s (bands at 51 k-points) to 14 s (bands at 85 k-points) on 16 vCPUs (AMD EPYC), summing to 33 s.", "r²SCAN single point with band energies (14 atoms, 24 k-points, bands at 10 k-points): 13 s on 4 vCPUs (AMD EPYC).", "r²SCAN+SOC single point with band energies (14 atoms, 24 k-points, with a search for the band edges over many further k-points): 14 s on 16 vCPUs (AMD EPYC).", "Together these used 20 vCPU-minutes.", "Of these, the runs added for a study of the band edges with spin–orbit coupling (methods run: r²SCAN, r²SCAN+SOC) used 16 vCPU-minutes.", "A calculation may also rest on runs that weren't added for it."]}}